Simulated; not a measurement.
{"formula": "Na3Fe(PO4)2", "space_group": "C2/c", "property": "electric field gradients and quadrupole couplings", "method": {"name": "r²SCAN+U (U = 2.5 eV on Fe)", "program": "dft", "known_error": "In our tests on 74 crystals, none a known magnet or with a U, 83 quadrupole couplings lay typically 10% from the measured ones, but small ones can be far off, and in four salts with nearly degenerate d orbitals Fe's Mössbauer splittings were mostly 1.6 to 3 times too large."}, "notes": ["The gradients are for atoms at rest. Vzz is the tensor's principal value of largest size. A coupling is the size of eQVzz/h, for the isotope's tabulated quadrupole moment Q (Stone, IAEA, INDC(NDS)-0833, 2021). A site's number counts its element's sites in the structure's order.", "The gradients are those of the magnetic state, whose order, uneven filling of the orbitals or slight distortion can give a site a gradient or an asymmetry that the structure's symmetry forbids. Where it makes a site's atoms differ, the largest is given. An NQR line leaves out the hyperfine field of that order, which would split it.", "The remaining notes are on the crystal's structure and ground state.", "In our tests on oxides, the gap in r²SCAN with a U missed measured ones by 0.5 eV on average, and was about as often too wide as too narrow.", "r²SCAN+U can choose the wrong magnetic order, or give one to a crystal that really has none."], "caution": "Some of these results are doubtful; see the notes after them.", "values": {"sites": {"Na1": {"Vzz_1e21_V_per_m2": 1.31, "asymmetry": 0.11, "Vzz_axis": "at 74° to its shortest bond (to O)", "isotope": "23Na", "quadrupole_coupling_size_MHz": 3.28, "highest_NQR_line_MHz": 1.65}, "Na2": {"Vzz_1e21_V_per_m2": 1.13, "asymmetry": 0.85, "Vzz_axis": "at 76° to its shortest bond (to O)", "isotope": "23Na", "quadrupole_coupling_size_MHz": 2.84, "highest_NQR_line_MHz": 1.58}, "Fe": {"Vzz_1e21_V_per_m2": -2.57, "asymmetry": 0.87}, "P": {"Vzz_1e21_V_per_m2": -2.25, "asymmetry": 0.17}, "O1": {"Vzz_1e21_V_per_m2": 8.86, "asymmetry": 0.24, "isotope": "17O", "quadrupole_coupling_size_MHz": 5.48, "highest_NQR_line_MHz": 1.63}, "O2": {"Vzz_1e21_V_per_m2": 10.1, "asymmetry": 0.14, "isotope": "17O", "quadrupole_coupling_size_MHz": 6.24, "highest_NQR_line_MHz": 1.86}, "O3": {"Vzz_1e21_V_per_m2": 7.8, "asymmetry": 0.18, "isotope": "17O", "quadrupole_coupling_size_MHz": 4.83, "highest_NQR_line_MHz": 1.44}, "O4": {"Vzz_1e21_V_per_m2": 9.67, "asymmetry": 0.19, "isotope": "17O", "quadrupole_coupling_size_MHz": 5.99, "highest_NQR_line_MHz": 1.78}}}, "structure": {"cell": {"a": 9.087, "b": 5.032, "c": 13.806, "beta": 91.54}, "sites": [["Na", "4e", 0, 0.0514, 0.25], ["Na", "8f", 0.1694, 0.4554, 0.633], ["Fe", "4a", 0, 0, 0], ["P", "8f", 0.1692, 0.4782, 0.8865], ["O", "8f", 0.0759, 0.2185, 0.8839], ["O", "8f", 0.1105, 0.3298, 0.4634], ["O", "8f", 0.1669, 0.3851, 0.2888], ["O", "8f", 0.1698, 0.1029, 0.0858]], "relaxed_in": "r²SCAN+U (U = 2.5 eV on Fe)", "starting_structure": "a calculated one from the Materials Project"}, "ground_state": {"method": "r²SCAN+U", "program": "dft", "energy_above_hull_meV_per_atom": 0, "magnetic_order": "antiferromagnetic"}, "notes_on_the_results": {"notes": ["Where the asymmetry is near 1, Vzz's sign and axis say little."]}, "run_times": {"this_property": ["r²SCAN+U single point with electric field gradients (56 atoms, 60 k-points, spin-polarised): 40 s on 16 vCPUs (AMD EPYC)."]}}